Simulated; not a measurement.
{"formula": "BaHgGa2Cl8", "space_group": "R-3", "property": "electric field gradients and quadrupole couplings", "method": {"name": "r²SCAN+rVV10", "program": "dft", "known_error": "These runs use's own PAW data, which differ from the ground state's."}, "notes": ["The gradients are for atoms at rest. Vzz is the tensor's principal value of largest size. A coupling is the size of eQVzz/h, for the isotope's tabulated quadrupole moment Q (Stone, IAEA, INDC(NDS)-0833, 2021). A site's number counts its element's sites in the structure's order.", "Spin–orbit coupling is left out, which can move the gradients at and beside Hg. In our tests it moved some heavy elements' by next to nothing, and Bi's in Bi₂Se₃ by over half.", "We haven't compared a gradient at Hg with measurement, so the known error doesn't cover it.", "The remaining notes are on the crystal's structure and ground state.", "The gap of a halide in r²SCAN+rVV10 is typically 25 to 35% too narrow, by our tests."], "caution": "The crystal's structure or ground state is in some doubt; see the notes after the results.", "structure": {"cell": {"a": 6.661, "c": 27.586}, "sites": [["Ba", "3a", 0, 0, 0], ["Hg", "3b", 0, 0, 0.5], ["Ga", "6c", 0, 0, 0.2395], ["Cl", "6c", 0, 0, 0.1625], ["Cl", "18f", 0.0059, 0.3924, 0.9382]], "relaxed_in": "r²SCAN+rVV10", "starting_structure": "a calculated one from the Alexandria database"}, "values": {"sites": {"Ba": {"Vzz_1e21_V_per_m2": 1.29, "asymmetry": 0.0, "isotope": "137Ba", "quadrupole_coupling_size_MHz": 7.37, "highest_NQR_line_MHz": 3.68}, "Hg": {"Vzz_1e21_V_per_m2": -0.72, "asymmetry": 0.0, "Vzz_axis": "along c", "isotope": "201Hg", "quadrupole_coupling_size_MHz": 6.72, "highest_NQR_line_MHz": 3.36}, "Ga": {"Vzz_1e21_V_per_m2": -5.76, "asymmetry": 0.0, "isotope": "69Ga", "quadrupole_coupling_size_MHz": 23.8, "highest_NQR_line_MHz": 11.9}, "Cl1": {"Vzz_1e21_V_per_m2": 21.2, "asymmetry": 0.0, "isotope": "35Cl", "quadrupole_coupling_size_MHz": 42.0, "highest_NQR_line_MHz": 21.0}, "Cl2": {"Vzz_1e21_V_per_m2": 15.9, "asymmetry": 0.22, "isotope": "35Cl", "quadrupole_coupling_size_MHz": 31.4, "highest_NQR_line_MHz": 15.8}}}, "ground_state": {"method": "r²SCAN+rVV10", "program": "dft", "energy_above_hull_meV_per_atom": 74, "magnetic_order": "none"}, "notes_on_the_results": {"notes": ["The remaining notes are on the crystal's structure and ground state.", "The crystal's relaxation moved far from the starting structure.", "The crystal's strongest bonds, judged by their lengths, formed layers before its relaxation, and now form a three-dimensional network."]}, "run_times": {"this_property": ["r²SCAN+rVV10 single point with electric field gradients (12 atoms, 196 k-points): 19 s on 4 vCPUs (Intel Xeon)."]}}